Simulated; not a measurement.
{"formula": "MgZnO2", "space_group": "P3m1", "property": "point defect", "of": {"defect": "Zn on Mg's site"}, "method": {"name": "HSE06 supercell at one k-point, with the atoms held where r²SCAN left them after a search in PBEsol, and corrected for its size", "program": "VASP 6.6.1, with our DFT code for the band gap and the permittivities, and pydefect 0.10.1 for the correction", "known_error": "This sort of defect wasn't checked systematically, but donors' levels deeper than 0.1 eV were 0.3 eV from measured ones on average, and anion vacancies' 0.5 eV."}, "notes": ["Charges from +2 to −2 were calculated, in a supercell of 72 atoms whose images lie 9.8 Å apart. There, at one mean-value k-point, away from Γ, VASP relaxed 15 defect structures with PBEsol, and then, with r²SCAN, the best at each charge that the defect held. A relaxation stops, often at its first step in the second functional, once it is predicted to gain under 4 meV more in the first or 8 meV in the second, and that gain is counted. One that runs out of steps may have up to 50 meV left. The size correction (after Kumagai and Oba) uses a static permittivity of 7.0 to 7.5 by axis.", "VASP then ran HSE06 on one of the defect's structures and on the perfect cell, with the atoms held. Those are the states that were stable in r²SCAN or might become so, and the hybrid hasn't tested any other charge. The valence-band top is the perfect cell's highest level, moved by r²SCAN's step from its k-point to the true top, and the gap of 3.5 eV is HSE06's by our DFT code.", "An electron that might trap itself beside it wasn't sought. Only the nearest neighbours are listed, so longer bonds may be left out.", "The remaining notes are on the crystal's structure and ground state.", "The gap of an oxide of Zn, Cd, In or tetravalent Sn in r²SCAN is often half the real one."], "caution": "Some of these results are doubtful; see the notes after them.", "structure": {"cell": {"a": 3.261, "c": 5.128}, "sites": [["Mg", "1a", 0, 0, 0], ["Zn", "1b", "1/3", "2/3", 0.4939], ["O", "1a", 0, 0, 0.6131], ["O", "1b", "1/3", "2/3", 0.1078]], "relaxed_in": "r²SCAN", "starting_structure": "a calculated one from the Materials Project"}, "values": {"host_band_gap_eV": 3.54, "stable_charges": [0], "transition_levels": []}, "ground_state": {"method": "r²SCAN", "program": "our DFT code", "energy_above_hull_meV_per_atom": 53, "magnetic_order": "none"}, "notes_on_the_results": {"notes": ["The defect is neutral at every Fermi level, with no level found in the gap. No positive state was found to be stable in the gap. No negative state was found to be stable in the gap.", "Counting from the valence-band top, the study from r²SCAN's energies, in the same gap, has no level in the gap.", "At a charge of 0, it has 4 O at 1.98 Å, where Mg had 4 O at 1.97 Å.", "HSE06 often makes so wide a gap too narrow, by a few tenths of an eV or, in the widest, by over 2 eV, so levels may lie further from one edge or both than is given, and one just inside the true gap may be missed.", "Another form of this crystal is 3 meV per atom lower, so this one may be unstable to a distortion that this supercell can't hold."]}, "run_times": {"this_property": ["Our DFT code, r²SCAN single point (4 atoms, 240 k-points): 5 s on 4 vCPUs (AMD EPYC).", "Our DFT code, HSE06 single point (4 atoms, 240 k-points): 8 s on 16 vCPUs (AMD EPYC).", "Our DFT code, r²SCAN single point with band energies (4 atoms, 450 k-points, bands at 4 k-points): 6 s on 4 vCPUs (AMD EPYC).", "Our DFT code, r²SCAN DFPT Γ-point phonons, permittivity and Born charges with their ground state (4 atoms, 384 k-points, further k-points of its own for the field's response): 30 s on 4 vCPUs (Intel Xeon Platinum 8488C).", "pydefect, finite-size charge corrections, 18 runs: 1 to 3 s each on 4 vCPUs, summing to 36 s.", "Its runs, timed or not, include those on the perfect crystal, and the semilocal search for the defect's structures."]}}